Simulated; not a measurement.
{"formula": "LaTi4(PO4)6", "space_group": "P1", "property": "refractive index and optical absorption", "method": {"name": "r²SCAN+U by independent particles, moved to HSE06's gap, without excitons, local fields, phonons or spin–orbit coupling", "program": "dft", "known_error": "We have no test on magnets, and in our tests on 54 other crystals with direct gaps over 1.2 eV, it missed the refractive index measured below the gap by 3% on average."}, "notes": ["HSE06 can hold up moments and open a false gap in a compound that is really a metal, as many with one d electron or a mixed valence are.", "The onsets share the error of HSE06's gap. In our tests on seven magnetic oxides of Ti or V, HSE06's gap was 0.9 to 2.2 eV wider than the measured one.", "Coordinates of k are in the reciprocal axes of the conventional cell.", "The remaining notes are on the crystal's structure and ground state.", "r²SCAN+U can choose the wrong magnetic order, or give one to a crystal that really has none.", "A U can give moments to a compound with one d electron that really has none, as it does the metal SrVO₃, and VO₂, whose ions really pair."], "caution": "Some of these results are doubtful; see the notes after them.", "structure": {"cell": {"a": 8.301, "b": 8.319, "c": 8.945, "alpha": 90.08, "beta": 117.55, "gamma": 119.94}, "sites": [["La", "1a", -0.0159, -0.0091, -0.0067], ["Ti", "1a", 0.2605, 0.644, 0.9396], ["Ti", "1a", 0.2663, 0.144, 0.45], ["Ti", "1a", 0.6655, 0.841, 0.5528], ["Ti", "1a", 0.676, 0.352, 0.0649], ["P", "1a", 0.179, 0.4551, 0.2472], ["P", "1a", 0.1866, 0.2508, 0.7589], ["P", "1a", 0.459, 0.0287, 0.2426], ["P", "1a", 0.47, 0.9631, 0.756], ["P", "1a", 0.7516, 0.751, 0.2446], ["P", "1a", 0.7569, 0.5285, 0.7578], ["O", "1a", 0.1183, 0.2479, 0.2584], ["O", "1a", 0.1777, 0.2033, 0.5876], ["O", "1a", 0.2287, 0.4816, 0.0998], ["O", "1a", 0.2498, 0.4591, 0.801], ["O", "1a", 0.2691, 0.8431, 0.0825], ["O", "1a", 0.3047, 0.8154, 0.7982], ["O", "1a", 0.344, 0.2192, 0.9133], ["O", "1a", 0.3401, 0.9871, 0.5766], ["O", "1a", 0.3389, 0.1127, 0.2676], ["O", "1a", 0.3713, 0.6013, 0.4258], ["O", "1a", 0.5519, 0.3706, 0.5835], ["O", "1a", 0.5823, 0.778, 0.0962], ["O", "1a", 0.5805, 0.9952, 0.4104], ["O", "1a", 0.6031, 0.8906, 0.7449], ["O", "1a", 0.6206, 0.1775, 0.1976], ["O", "1a", 0.6375, 0.1599, 0.8998], ["O", "1a", 0.6905, 0.5438, 0.1949], ["O", "1a", 0.7117, 0.5196, 0.9066], ["O", "1a", 0.7801, 0.7968, 0.4215], ["O", "1a", 0.8188, 0.7309, 0.7359], ["O", "1a", 0.9461, 0.5089, 0.8034], ["O", "1a", 0.9612, 0.1075, 0.7337], ["O", "1a", 0.9733, 0.8948, 0.2584], ["O", "1a", 0.9817, 0.4653, 0.1969]], "relaxed_in": "r²SCAN+U (U = 1.4 eV on Ti)", "starting_structure": "a guess, made by putting other elements into another crystal's structure, and relaxing or resizing it with learned potentials"}, "values": {"refractive_index_at_long_wavelengths": 1.86, "electronic_permittivity": 3.45, "refractive_index_at_589_nm": 1.78, "refractive_index_at_589_nm_by_polarisation": {"at 31° from c": 1.72, "nearly perpendicular to the ac plane": 1.79, "at 6° from a": 1.82}, "birefringence_at_long_wavelengths": 0.063, "birefringence_at_589_nm": 0.096, "abbe_number": null, "onset_of_direct_absorption_at_1_per_μm_eV": 1.46, "onset_above_band_gap_eV": 0.07, "onset_of_direct_absorption_at_10_per_μm_eV": 4.58, "direct_absorption_at_589_nm_per_μm": 0.11, "efficiency_of_an_ideal_solar_cell_0.5_μm_thick_by_direct_absorption_percent": 13.3}, "ground_state": {"method": "r²SCAN+U", "program": "dft", "energy_above_hull_meV_per_atom": 7, "magnetic_order": "ferromagnetic", "kind_of_order_is_decided_in_this_method": false}, "notes_on_the_results": {"notes": ["Every transition is moved up by 0.87 eV, which makes the least direct gap 1.41 eV, as in HSE06. That is also its band gap, to within 0.02 eV.", "The transition across r²SCAN+U's least direct gap, at the zone-boundary point k = (0, 0.5, −0.5), is forbidden or nearly so: its Kane energy 2|p|²/m is under 0.01 eV. No transition at that point up to 3.0 eV higher has a mean Kane energy of 1 eV.", "Some polarisation reaches 1 per μm at 1.41 eV, and at 1.66 eV all of them do, a spread of 0.26 eV. The first polarisation lies at 28° from c and the last at 22° from a, 77° apart. In between, the strongest absorption falls back to 0.11 per μm, at 1.59 eV.", "Up to 8 eV, the mean ε₂, smoothed, has peaks of 0.76 at 1.7 eV, 0.14 at 3.0 eV, 3.7 at 5.0 eV and 2.1 at 7.3 eV.", "Light of 589 nm lies above the direct gap, so the index there is the real part of a complex one, which we haven't tested and which can change fast with the wavelength. The mean index rises by 0.0646 from 656 to 486 nm, for an Abbe number of 12.1, which doesn't count, since the crystal absorbs at or near those wavelengths.", "Sunlight (AM1.5G) offers 33.3 mA/cm² above the band gap of 1.39 eV, of which a film 500 nm thick on a mirror, with no reflection at its front, absorbs 13.6. With only the radiative loss of a perfect absorber with that gap, a film's efficiency would be 13.3%. That is as uncertain as the absorption near the edge.", "The shift exceeds the gap that it corrects, so the strength of the absorption near the edge is uncertain. Where that absorption is strong, the index is uncertain too, even at long wavelengths. In a magnet one shift for all transitions is crude, and those within an ion's own shell, which colour many such crystals, are missing. r²SCAN+U misplaces the f levels of La, so the transitions from or to them are unreliable.", "The remaining notes are on the crystal's structure and ground state.", "The magnetic order is undecided, since the lowest states are too close to rank with confidence. The spins lie 8.3 Å or more apart and hardly couple, so they would be paramagnetic at all but the lowest temperatures."]}, "run_times": {"this_property": ["HSE06 single point with band energies (35 atoms, 3×3×3 k-mesh, bands at 10 k-points, spin-polarised): 2.9 min on 32 vCPUs (AMD EPYC).", "r²SCAN+U single point with independent-particle optics, 2 runs (35 atoms, 108 k-points, spin-polarised): 4.9 min (1 k-point for the optics, 76 empty bands) and 43 min (132 empty bands) on 16 vCPUs (AMD EPYC).", "Together these used 14 vCPU-hours."]}}